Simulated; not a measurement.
{"formula": "Cd2TeSe", "space_group": "R3m", "property": "lattice thermal conductivity", "of": {"temperature_K": 300}, "method": {"name": "the phonons' Boltzmann equation with three-phonon, four-phonon and isotope scattering, and wave-like tunnelling between branches, on forces from r²SCAN+rVV10", "program": "The DFT code, phono3py 4.13 and FourPhonon 1.3, with our own scripts for the force constants", "known_error": "In our test of r²SCAN near 300 K on 44 crystals that are bonded in three dimensions, it lay typically 13% above single crystals' measured values and 50% above polycrystals', and one in ten was off by a factor of 2."}, "notes": ["Te and Se are ordered here on sites with like surroundings, over which a real sample may mix them at random. The conductivity is the ordered model's. Scattering by disorder is left out, so the disordered alloy's may be several times lower, above all where it mixes unlike masses.", "The conductivity is a mean over directions, for the perfect lattice as it is at 0 K, whether or not that survives to this temperature.", "The force constants were fitted to the forces in 150 randomly displaced supercells, with Born charges found by perturbation theory with r²SCAN.", "The strongest bonds set the cubic forces' share, which says little of a loosely held atom.", "The carriers' medians are weighted by the heat that each mode carries, and that of the free path needn't be the product of the other two. These medians follow whichever modes still carry the heat, so more scattering can raise them.", "Branches are counted from the lowest at each wavevector.", "The phonons' mesh has 3,249 wavevectors, and a listed mode's share of the heat is that of all its equivalent wavevectors together. The modes nearest Γ also stand for the longer waves that the mesh misses, so their shares, and those of the lowest frequencies, depend on the mesh. The four-phonon rates are sampled at random, so the lifetime and share of a mode that is scattered mostly that way can be far off.", "Tunnelling between branches is in the conductivity, and is left out of the shares of the heat and of the medians.", "The grains' walls are taken to scatter every phonon. The values by axis within one grain have the bulk crystal's tunnelling.", "An element's sites are numbered in the order in which the structure lists them.", "Wavevectors q are in the reciprocal axes of the conventional cell.", "The values leave out spin–orbit coupling.", "The remaining notes are on the crystal's structure and ground state.", "Without spin–orbit coupling, a narrow gap in r²SCAN+rVV10 of a compound of Sb, Te, Hg or Tl can be too wide as well as too narrow.", "With spin–orbit coupling a gap in r²SCAN+rVV10 is usually too narrow, so it needn't be nearer the real one than the gap without."], "values": {"conductivity_W_per_m_K": 3.4, "conductivity_by_axis_W_per_m_K": {"a": 3.4, "b": 3.4, "c": 3.3}, "isotopically_pure_conductivity_W_per_m_K": 3.4, "conductivity_in_100_nm_grains_W_per_m_K": 2.0, "conductivity_by_axis_within_one_100_nm_grain_W_per_m_K": {"a": 2.1, "b": 2.1, "c": 1.7}, "frequency_below_which_heat_is_carried_in_100_nm_grains_cm-1": {"50%": 34, "90%": 89}, "percent_of_heat_by_the_lowest_three_branches_in_100_nm_grains": 59, "lattice_thermal_diffusivity_mm2_per_s": 2.6, "isochoric_heat_capacity_MJ_per_m3_K": 1.28, "heat_carriers": {"median_free_path_nm": 77, "median_speed_km_per_s": 1.6, "median_lifetime_ps": 39, "percent_of_heat_capacity_that_carries_half_the_heat": 1.0}, "frequency_below_which_heat_is_carried_cm-1": {"50%": 25, "90%": 67}, "percent_of_heat_by_frequency_cm-1": {"0 to 10": 9, "10 to 20": 28, "20 to 30": 21, "30 to 40": 16, "40 to 50": 10, "50 to 60": 4, "60 to 70": 2, "70 to 80": 2, "80 to 90": 2, "90 to 100": 3, "over 100": 3}, "percent_of_heat_by_branch": {"1": 27, "2": 28, "3": 15, "4": 8, "5": 18, "6": 2, "7 to 12": 1}, "modes_that_carry_the_most_heat": [{"branch": 3, "at": "q = (1/19, 0, 0)", "equivalent_wavevectors": 6, "frequency_cm-1": 16, "speed_km_per_s": 3.6, "lifetime_ps": 110, "percent_of_heat": 4.7}, {"branch": 2, "at": "q = (1/19, 0, 0)", "equivalent_wavevectors": 6, "frequency_cm-1": 7, "speed_km_per_s": 1.7, "lifetime_ps": 360, "percent_of_heat": 3.1}, {"branch": 1, "at": "q = (1/19, 0, 0)", "equivalent_wavevectors": 6, "frequency_cm-1": 7, "speed_km_per_s": 1.7, "lifetime_ps": 330, "percent_of_heat": 3.0}, {"branch": 3, "at": "q = (0, 0, 1/3)", "equivalent_wavevectors": 2, "frequency_cm-1": 19, "speed_km_per_s": 3.7, "lifetime_ps": 130, "percent_of_heat": 2.4}, {"branch": 2, "at": "q = (1/19, 0, 1/3)", "equivalent_wavevectors": 6, "frequency_cm-1": 12, "speed_km_per_s": 1.6, "lifetime_ps": 220, "percent_of_heat": 1.9}, {"branch": 1, "at": "q = (1/19, 1/19, 1/3)", "equivalent_wavevectors": 12, "frequency_cm-1": 14, "speed_km_per_s": 1.6, "lifetime_ps": 140, "percent_of_heat": 1.8}, {"branch": 3, "at": "q = (1/19, 0, 1/3)", "equivalent_wavevectors": 6, "frequency_cm-1": 22, "speed_km_per_s": 3.2, "lifetime_ps": 56, "percent_of_heat": 1.8}, {"branch": 1, "at": "q = (1/19, 0, 1/3)", "equivalent_wavevectors": 6, "frequency_cm-1": 11, "speed_km_per_s": 1.6, "lifetime_ps": 220, "percent_of_heat": 1.7}], "heat_capacity_weighted_anharmonic_linewidth_percent_of_frequency": 3.3, "cubic_forces_at_classical_thermal_displacements_percent_of_harmonic": 24, "four_phonon_percent_of_heat_carrying_phonons_scattering": 35, "tunnelling_percent_of_conductivity": 2}, "structure": {"cell": {"a": 4.462, "c": 21.862}, "sites": [["Cd", "3a", 0, 0, 0], ["Cd", "3a", 0, 0, 0.4894], ["Te", "3a", 0, 0, 0.6184], ["Se", "3a", 0, 0, 0.1207]], "relaxed_in": "r²SCAN+rVV10", "starting_structure": "a calculated one from the Alexandria database"}, "ground_state": {"method": "r²SCAN+rVV10", "program": "dft", "energy_above_hull_meV_per_atom": 19, "magnetic_order": "none"}, "notes_on_the_results": {"notes": ["The conductivity would be 66% higher without four-phonon scattering, and 2% lower in the relaxation-time approximation.", "Our own correction for the longest sound waves, which phono3py's mesh samples poorly, gives 10% of the conductivity.", "Tunnelling isn't calculated again for the mean values without four-phonon scattering, with one isotope of each element and in grains, but is held at 0.07 W/(m K).", "By the fitted force constants, the lowest optical mode at Γ is 28 cm⁻¹, moving the atoms mostly perpendicular to c, with 60% of its kinetic energy on Cd (37% on Cd2 and 23% on Cd1), 21% on Te and 19% on Se; and the lowest mode of the waves that double the cell, at q = (0, 0, 3/2), is 22 cm⁻¹, moving the atoms mostly perpendicular to c, with 53% of its kinetic energy on Cd (41% on Cd1 and 12% on Cd2) and 40% on Te. Under 40 cm⁻¹ the fit can be off by tens of cm⁻¹, and can hide a weak instability.", "A separate calculation of its harmonic spectrum, by frozen waves, found no imaginary mode at its own wavevectors."]}, "run_times": {"this_property": ["Drawing of randomly displaced supercells: 1 s on 4 vCPUs (AMD EPYC).", "r²SCAN+rVV10 single point, 98 runs: from 11 s (20 atoms, 16 k-points) to 30 s (32 atoms, 18 k-points) on 16 vCPUs (AMD EPYC), summing to 26 min.", "r²SCAN+rVV10 single point, 56 runs: from 13 s (16 atoms, 2×2×2 k-mesh) to 30 s (24 atoms, 2×2×2 k-mesh) on 4 vCPUs (AMD EPYC), summing to 22 min.", "r²SCAN DFPT permittivity and Born charges with their ground state (4 atoms, 338 k-points, further k-points of its own for the field's response): 39 s on 16 vCPUs (AMD EPYC).", "phono3py and FourPhonon, phonon Boltzmann transport with three-phonon scattering and randomly sampled four-phonon processes, after a fit of force constants to given forces (4 atoms, 3,249 three-phonon q-points): 2.4 min on 16 vCPUs (Intel Xeon).", "Together these used 9.2 vCPU-hours."]}}